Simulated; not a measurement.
{"formula": "Na2MoO2F4", "space_group": "P2_1/c", "property": "dielectric response", "method": {"name": "r²SCAN perturbation theory, at 0 K", "program": "dft", "known_error": "In our tests against measurements, in r²SCAN, electronic permittivities under 5, in transition metals' compounds, were typically 10% off (4 crystals), and static ones under 20 were 4% off (85, mostly measured at room temperature)."}, "notes": ["The indices and the reflectance, at normal incidence, hold well below the gap and above the vibrations, and the polarisability is by Clausius and Mossotti's relation. A single permittivity is a mean over directions, and the single index and the reflectance follow from the mean electronic permittivity. The principal indices are listed lowest first, and the birefringence is their spread.", "Tensors have x along a and y in the plane of a and b, and a Born tensor is that of the atom at its site's listed position, with a row for each direction of the field. An element's sites are numbered in the structure's order.", "The listed frequencies are harmonic, at Γ and transverse, with each degenerate set given once. Stability away from Γ wasn't calculated.", "The remaining notes are on the crystal's structure and ground state.", "In a wide-gap oxide of Ti, V, Nb, Ta, Mo or W, the gap in r²SCAN is typically 0 to 15% below the measured edge of absorption, by our tests."], "caution": "Some of these results are doubtful; see the notes after them.", "values": {"static_permittivity": 5.35, "electronic_permittivity": 2.24, "ionic_permittivity": 3.1, "refractive_index": 1.5, "principal_refractive_indices": [1.473, 1.48, 1.539], "birefringence": 0.065, "reflectance_below_the_gap": 0.04, "electronic_polarisability_Å3_per_formula_unit": 8.89, "static_permittivity_tensor": [[5.51, 0, -0.48], [0, 5.38, 0], [-0.48, 0, 5.15]], "electronic_permittivity_tensor": [[2.3, 0, -0.09], [0, 2.17, 0], [-0.09, 0, 2.26]], "born_charges_e": [{"site": "Na1", "mean": 1.22, "tensor": [[1.21, -0.12, -0.14], [0.06, 1.23, -0.02], [0.06, -0.04, 1.23]]}, {"site": "Na2", "mean": 1.1, "tensor": [[1.11, -0.04, -0.05], [-0.03, 1.07, -0.11], [-0.02, -0.07, 1.13]]}, {"site": "Mo", "mean": 4.26, "tensor": [[4.45, -0.02, -0.22], [0.09, 4.24, -0.13], [-0.33, -0.18, 4.09]]}, {"site": "O1", "mean": -1.14, "tensor": [[-0.84, 0.07, 0.63], [0.06, -0.6, 0.04], [0.63, -0.01, -1.99]]}, {"site": "O2", "mean": -1.18, "tensor": [[-1.89, -0.67, 0.07], [-0.7, -1.09, 0.05], [0.06, 0.06, -0.54]]}, {"site": "F1", "mean": -1.13, "tensor": [[-1.5, 0.46, -0.33], [0.46, -1.06, 0.23], [-0.29, 0.16, -0.82]]}, {"site": "F2", "mean": -1.03, "tensor": [[-1.01, -0.56, -0.29], [-0.49, -1.32, -0.37], [-0.29, -0.38, -0.77]]}, {"site": "F3", "mean": -1.14, "tensor": [[-0.84, 0.08, 0.36], [0.01, -0.81, -0.14], [0.24, -0.15, -1.77]]}, {"site": "F4", "mean": -0.97, "tensor": [[-0.68, -0.42, -0.02], [-0.5, -1.67, 0.03], [-0.06, -0.01, -0.56]]}], "infrared_active_frequencies_cm-1": [56, 63, 96, 101, 103, 105, 113, 121, 122, 146, 148, 159, 167, 178, 178, 185, 191, 192, 194, 209, 213, 217, 222, 229, 236, 242, 244, 276, 276, 288, 291, 303, 311, 321, 326, 331, 332, 370, 371, 374, 400, 427, 436, 536, 552, 579, 583, 946, 952, 994, 1021], "permittivity_that_each_adds": [0.0, 0.02, 0.03, 0.11, 0.02, 0.09, 0.07, 0.1, 0.09, 0.03, 0.0, 0.05, 0.04, 0.12, 0.07, 0.03, 0.19, 0.04, 0.39, 0.02, 0.0, 0.0, 0.24, 0.09, 0.0, 0.13, 0.01, 0.16, 0.13, 0.05, 0.02, 0.04, 0.04, 0.0, 0.03, 0.0, 0.0, 0.05, 0.0, 0.0, 0.08, 0.04, 0.08, 0.1, 0.08, 0.01, 0.06, 0.07, 0.01, 0.04, 0.0], "other_optical_frequencies_cm-1": [20, 21, 59, 61, 69, 87, 90, 98, 105, 109, 129, 133, 145, 149, 155, 166, 168, 172, 184, 186, 191, 201, 210, 213, 218, 223, 231, 239, 241, 243, 277, 277, 299, 301, 307, 318, 321, 330, 332, 332, 370, 377, 378, 414, 429, 458, 553, 555, 578, 578, 944, 945, 1004, 1007], "highest_polar_longitudinal_frequency_cm-1": 1024}, "structure": {"cell": {"a": 5.483, "b": 5.68, "c": 16.327, "beta": 91.35}, "sites": [["Na", "4e", 0.2276, 0.2233, 0.119], ["Na", "4e", 0.2399, 0.7205, 0.7492], ["Mo", "4e", 0.2783, 0.2219, 0.3824], ["O", "4e", 0.1685, 0.2368, 0.4785], ["O", "4e", 0.4503, 0.6309, 0.6108], ["F", "4e", 0.0159, 0.5339, 0.1644], ["F", "4e", 0.0863, 0.0169, 0.8374], ["F", "4e", 0.3554, 0.172, 0.2563], ["F", "4e", 0.409, 0.5917, 0.8879]], "relaxed_in": "r²SCAN", "starting_structure": "a calculated one from the Materials Cloud three-dimensional crystals database, as copied in the data set Massive Atomic Diversity"}, "ground_state": {"method": "r²SCAN", "program": "dft", "energy_above_hull_meV_per_atom": 0, "magnetic_order": "none"}, "notes_on_the_results": {"notes": ["Of the 3.10 that the ions add to the mean permittivity, 0.39 comes from the vibration at 194 cm⁻¹ (kinetic energy 60% Na and 34% F). The lowest vibration that adds 0.1 or more is at 101 cm⁻¹ (55% F and 35% O), and adds 0.11. The polar vibrations' mean frequency, weighted by what each adds and taken over inverse squares, is 190 cm⁻¹. That leaves out those under 101 cm⁻¹, which together add only 0.05.", "The lowest optical vibration's kinetic energy is 39% Mo, 31% F, 19% Na and 11% O, and the highest one's 87% O and 13% Mo.", "The lowest vibration at Γ, at 20 cm⁻¹, is too near zero to tell whether the crystal would distort.", "The structure's symmetry forbids piezoelectricity."]}, "run_times": {"this_property": ["r²SCAN DFPT Γ-point phonons, permittivity and Born charges with their ground state (36 atoms, 18 k-points, further k-points of its own for the field's response): 1.7 min on 16 vCPUs (Intel Xeon)."]}}